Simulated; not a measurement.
{"formula": "SnNb2O6", "space_group": "R3", "property": "Seebeck coefficient against doping and temperature", "of": {"carriers": "electrons"}, "method": {"name": "Boltzmann equation at a constant relaxation time, on r²SCAN's bands with spin–orbit coupling", "program": "The DFT code and BoltzTraP2 26.3.1", "known_error": "In our only tests with gaps over 1 eV in r²SCAN, on three oxides and TiCoSb, whose gaps reach 2.2 eV, it fell short of all 14 measured coefficients, typically by a third."}, "notes": ["BoltzTraP2 interpolated the bands from 57 k-points that symmetry leaves distinct, and misses further points near the edges by about 1 meV.", "Each mass is that of one parabolic band with as many electrons and the same conductivity or Seebeck coefficient.", "The values without an axis are for grains of all orientations side by side.", "While one sign of carrier conducts, the coefficient depends on how the relaxation time changes with energy, and not on its length. The second set of values has scattering in proportion to the density of states, which in doped crystals missed measurements by more, nearly always falling short, and sometimes had the wrong sign.", "Doping only moves the Fermi level in the static crystal's bands, which is crude at 10²¹ per cm³. Phonon drag and polarons are left out, and whether the crystal can be so doped or so heated isn't calculated.", "The remaining notes are on the crystal's structure and ground state.", "The gap in r²SCAN is typically 20 to 30% too narrow, by our tests."], "caution": "Some of these results are doubtful; see the notes after them.", "structure": {"cell": {"a": 10.56, "c": 11.664}, "sites": [["Sn", "3a", 0, 0, 0], ["Sn", "3a", 0, 0, 0.2713], ["Sn", "3a", 0, 0, 0.6055], ["Nb", "9b", 0.0043, 0.6559, 0.8281], ["Nb", "9b", 0.0184, 0.3386, 0.1247], ["O", "9b", 0.021, 0.5101, 0.4444], ["O", "9b", 0.0517, 0.3803, 0.9737], ["O", "9b", 0.0519, 0.676, 0.9789], ["O", "9b", 0.0891, 0.1781, 0.1266], ["O", "9b", 0.1793, 0.3599, 0.5034], ["O", "9b", 0.1987, 0.0998, 0.5029]], "relaxed_in": "r²SCAN", "starting_structure": "a guess, made by putting other elements into another crystal's structure, and relaxing or resizing it with learned potentials"}, "values": {"net_doping_per_cm3": [1e+18, 1e+19, 1e+20, 1e+21], "seebeck_coefficient_microvolt_per_K": {"300 K": [-744, -546, -346, -136], "600 K": [-752, -554, -354, -143], "900 K": [-793, -595, -396, -200]}, "seebeck_coefficient_with_scattering_by_density_of_states_microvolt_per_K": {"300 K": [-760, -562, -364, -165], "600 K": [-782, -584, -385, -179], "900 K": [-858, -660, -463, -274]}, "seebeck_coefficient_by_axis_microvolt_per_K": {"a": {"300 K": [-745, -546, -347, -137], "600 K": [-748, -549, -349, -136], "900 K": [-750, -552, -352, -140]}, "c": {"300 K": [-737, -539, -339, -131], "600 K": [-798, -604, -406, -217], "900 K": [-1015, -817, -621, -446]}}, "conductivity_over_relaxation_time_1e18_per_ohm_m_s": {"300 K": [0.0014, 0.014, 0.13, 1.2], "600 K": [0.00079, 0.0079, 0.078, 0.67], "900 K": [0.00061, 0.0061, 0.06, 0.54]}, "conductivity_over_relaxation_time_by_axis_1e18_per_ohm_m_s": {"a": {"300 K": [0.0019, 0.019, 0.19, 1.6], "600 K": [0.0011, 0.011, 0.11, 0.92], "900 K": [0.00077, 0.0077, 0.076, 0.65]}, "c": {"300 K": [0.00033, 0.0033, 0.032, 0.27], "600 K": [0.0002, 0.002, 0.02, 0.17], "900 K": [0.0003, 0.003, 0.03, 0.32]}}, "fermi_level_above_the_conduction_band_bottom_eV": {"300 K": [-0.19, -0.13, -0.07, 0.0], "600 K": [-0.41, -0.29, -0.17, -0.04], "900 K": [-0.63, -0.45, -0.27, -0.08]}, "conductivity_mass_in_electron_masses": {"300 K": [21, 21, 21, 24], "600 K": [36, 36, 36, 42], "900 K": [46, 46, 47, 53]}, "seebeck_mass_in_electron_masses": {"300 K": [7.0, 7.0, 6.8, 5.3], "600 K": [3.7, 3.7, 3.6, 2.9], "900 K": [3.4, 3.4, 3.4, 3.2]}, "highest_power_factor_over_relaxation_time_1e10_W_per_m_K2_s": {"300 K": 2.6, "600 K": 1.6, "900 K": 2.2}, "doping_at_that_power_factor_per_cm3": {"300 K": 5e+20, "600 K": 5e+20, "900 K": 1e+21}, "seebeck_coefficient_at_that_power_factor_microvolt_per_K": {"300 K": -206, "600 K": -206, "900 K": -200}, "gap_of_these_bands_eV": 2.51}, "ground_state": {"method": "r²SCAN", "program": "dft", "energy_above_hull_meV_per_atom": 29, "magnetic_order": "none"}, "notes_on_the_results": {"notes": ["The electrons are so heavy that they may hop rather than move in bands, which the calculation assumes.", "The bands have a gap of 2.51 eV, against a gap of 2.52 eV without spin–orbit coupling.", "Within 0.3 eV of their bottom, the conduction bands have minima at the zone-boundary point k = (0.5, 0.5, 0) (one valley, in one spin–orbit branch) and at the zone-boundary point k = (0.5, 0.5, 0) (3 valleys, in one spin–orbit branch, 0.01 eV higher). Here k is in the reciprocal axes of the conventional cell. Valleys with a barrier of under 15 meV between them count as one. Where the coupling parts the spins, a valley that is named for a point may lie beside it.", "The highest power factor is sought among the dopings of 10¹⁷ to 10²¹ per cm³ that give the coefficient the carriers' own sign, and leave the Fermi level within 0.5 eV of the gap. At 900 K it is still rising at one of those limits.", "The remaining notes are on the crystal's structure and ground state.", "The crystal lies 29 meV per atom above another structure of this formula, a measured one (COD 9004194) in space group C2/c."]}, "run_times": {"this_property": ["r²SCAN+SOC single point with band energies, 2 runs (27 atoms, 32 k-points): 41 s (bands at 23 k-points) and 2.3 min (bands at 66 k-points) on 16 vCPUs.", "BoltzTraP2, band interpolation and Boltzmann transport (27 atoms, 30 bands, 57 irreducible k-points): 6 s on 4 vCPUs (AMD EPYC).", "BoltzTraP2, band interpolation and search for valleys (27 atoms, 30 bands, 57 irreducible k-points): 2 s on 4 vCPUs (AMD EPYC).", "Together these used 48 vCPU-minutes."]}}